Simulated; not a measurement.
{"formula": "MnCoGe", "space_group": "P3m1", "property": "phonon spectrum", "method": {"name": "harmonic phonons by finite displacements in r²SCAN", "program": "The DFT code for the forces and phonopy 4.13 for the interpolation, with our own scripts for the force constants and sums", "known_error": "In our tests on crystals that r²SCAN makes magnetic metals, the highest optical frequency at Γ, without any longitudinal shift, was typically 4% from the measured one and at worst 19% (12 crystals), but it gave a stable ferromagnet (hcp Co) a large imaginary mode in two programs."}, "notes": ["The force constants are from frozen waves at 8 distinct wavevectors, on a superlattice that is at least 10 Å across.", "The electrons are smeared by 0.15 eV, which weakens any anomaly that comes from the Fermi surface.", "The sums over the modes are given whether or not the crystal survives to each temperature, and leave out anharmonicity, thermal expansion, the electrons' part and the spins' part.", "The k-points can move a metal's low modes far: in our tests a denser mesh raised one by half in one metal, and made a large imaginary one real in another.", "An instability that the Fermi surface causes between the calculated wavevectors could be missed, as could a weak one to a uniform strain.", "The Debye temperature is that of a Debye spectrum with the same mean frequency, and can lie far from the usual one, which rests on the sound waves.", "The dispersion's lines are in the reciprocal axes of the conventional cell, and run from Γ up to the wave that doubles the primitive cell. A point with * is interpolated, which is least sure for the lowest branches, and can make a real mode imaginary.", "The remaining notes are on the crystal's structure and ground state.", "r²SCAN puts the magnetic metals Cr, Fe and Co too low in energy beside many of their compounds, so one that has been made can seem unstable, most of all where that element is among its competing phases.", "r²SCAN can give a metal moments that are too large, or that the real one lacks, and can choose the wrong order.", "r²SCAN's large moments on Mn made several metals' volumes over 5% too large in our tests."], "caution": "The crystal's structure or ground state is in some doubt; see the notes after the results.", "structure": {"cell": {"a": 4.05, "c": 5.414}, "sites": [["Mn", "1a", 0, 0, 0], ["Mn", "1a", 0, 0, 0.4982], ["Co", "1b", "1/3", "2/3", 0.218], ["Co", "1c", "2/3", "1/3", 0.7158], ["Ge", "1b", "1/3", "2/3", 0.7558], ["Ge", "1c", "2/3", "1/3", 0.2599]], "relaxed_in": "r²SCAN", "starting_structure": "a calculated one from the Materials Project"}, "values": {"has_imaginary_modes": false, "highest_frequency_cm-1": 302, "optical_frequencies_at_gamma_cm-1": [108, 108, 144, 152, 169, 169, 178, 188, 209, 209, 271, 271, 271, 284, 284], "frequencies_at_zone_boundary_cm-1": {"L": [45, 90, 114, 124, 132, 152, 162, 165, 181, 190, 208, 216, 223, 227, 259, 262, 283, 292], "A": [63, 63, 75, 75, 100, 103, 175, 188, 192, 192, 198, 198, 218, 238, 273, 273, 284, 284], "M": [91, 103, 112, 114, 123, 146, 152, 160, 175, 181, 198, 215, 222, 234, 249, 277, 287, 298]}, "dispersion_cm-1": {"(ζ, 0, 0)": {"ζ = 0": [0, 0, 0, 108, 108, 144, 152, 169, 169, 178, 188, 209, 209, 271, 271, 271, 284, 284], "ζ = 1/8*": [29, 36, 69, 109, 120, 142, 149, 159, 169, 178, 198, 203, 204, 264, 272, 277, 285, 286], "ζ = 1/4": [56, 70, 113, 125, 130, 137, 148, 159, 169, 175, 189, 192, 212, 257, 275, 275, 287, 291], "ζ = 3/8*": [79, 100, 109, 118, 123, 148, 163, 163, 176, 178, 186, 190, 220, 244, 263, 276, 287, 296], "ζ = 1/2": [91, 103, 112, 114, 123, 146, 152, 160, 175, 181, 198, 215, 222, 234, 249, 277, 287, 298]}, "(ζ, ζ, 0)": {"ζ = 0": [0, 0, 0, 108, 108, 144, 152, 169, 169, 178, 188, 209, 209, 271, 271, 271, 284, 284], "ζ = 1/6*": [64, 82, 112, 122, 134, 145, 150, 156, 173, 173, 186, 191, 213, 254, 268, 280, 285, 293], "ζ = 1/4": [88, 105, 112, 116, 123, 135, 159, 163, 167, 190, 197, 211, 217, 242, 251, 269, 286, 299], "ζ = 1/3*": [95, 106, 113, 117, 126, 129, 153, 158, 166, 200, 210, 212, 229, 241, 245, 254, 282, 302], "ζ = 1/2": [91, 103, 112, 114, 123, 146, 152, 160, 175, 181, 198, 215, 222, 234, 249, 277, 287, 298]}, "(0, 0, ζ)": {"ζ = 0": [0, 0, 0, 108, 108, 144, 152, 169, 169, 178, 188, 209, 209, 271, 271, 271, 284, 284], "ζ = 1/8*": [18, 18, 32, 105, 105, 141, 153, 172, 172, 180, 192, 208, 208, 268, 271, 271, 284, 284], "ζ = 1/4*": [36, 36, 60, 96, 96, 131, 158, 179, 179, 186, 199, 206, 206, 259, 272, 272, 284, 284], "ζ = 3/8*": [52, 52, 83, 85, 85, 118, 169, 187, 187, 189, 202, 202, 210, 247, 273, 273, 284, 284], "ζ = 1/2": [63, 63, 75, 75, 100, 103, 175, 188, 192, 192, 198, 198, 218, 238, 273, 273, 284, 284]}}, "density_of_states": {"bin_width_cm-1": 20, "percent_of_modes": [0, 1, 2, 4, 5, 9, 9, 7, 13, 12, 9, 5, 5, 8, 11, 0]}, "mean_frequency_cm-1": 183, "mean_frequency_by_element_cm-1": {"Mn": 185, "Co": 184, "Ge": 180}, "debye_temperature_of_the_mean_frequency_K": 351, "widest_gap_cm-1": 0, "zero_point_energy_meV_per_atom": 34.0, "vibrational_free_energy_meV_per_atom": {"50 K": 34, "100 K": 31, "200 K": 14, "298 K": -13, "600 K": -139, "1000 K": -366}, "vibrational_entropy_J_per_K_mol_atoms": {"50 K": 2.4, "100 K": 9.4, "200 K": 22.1, "298 K": 31.0, "600 K": 47.8, "1000 K": 60.4}, "isochoric_heat_capacity_J_per_K_mol_atoms": {"50 K": 5.7, "100 K": 14.6, "200 K": 21.4, "298 K": 23.2, "600 K": 24.5, "1000 K": 24.8}, "isochoric_specific_heat_at_298_K_J_per_g_K": 0.373, "mean_on_site_force_constant_N_per_m": {"Mn": 119, "Co": 136, "Ge": 164}, "rms_displacement_along_one_axis_at_298_K_Å": {"Mn": 0.079, "Co": 0.088, "Ge": 0.084}, "rms_displacement_along_one_axis_at_0_K_Å": {"Mn": 0.043, "Co": 0.044, "Ge": 0.041}, "rms_displacement_by_axis_at_298_K_Å": {"Mn": {"c": 0.072, "perpendicular to c": 0.082}, "Co": {"c": 0.111, "perpendicular to c": 0.074}, "Ge": {"c": 0.108, "perpendicular to c": 0.069}}}, "ground_state": {"method": "r²SCAN", "program": "dft", "energy_above_hull_meV_per_atom": 66, "magnetic_order": "antiferromagnetic", "kind_of_order_is_decided_in_this_method": false}, "notes_on_the_results": {"notes": ["The zone's boundary is listed only where a wave doubles the cell. The softest mode there has 52% of its kinetic energy on Ge and 40% on Co, and moves the atoms mostly along c.", "The spectrum has no gap wider than 6 cm⁻¹.", "The forces are those of its calculated antiferromagnetic order at 0 K.", "The remaining notes are on the crystal's structure and ground state.", "The crystal's structure is within 0.1 Å of space group P6_3mc.", "The crystal's relaxation began in space group P6_3/mmc with 6 atoms in the primitive cell, and didn't keep that symmetry.", "The crystal lies 66 meV per atom above another structure of this formula, one built by analogy with a form of MnRhGe, in space group Ima2.", "Another structure of this formula, one from the Materials Project in space group Pnma, lies 45 meV per atom below the crystal.", "The magnetic order is undecided, since the lowest states are too close to rank with confidence.", "Against the structure on which the magnetic orders were first compared, the lowest one's relaxation strains the crystal by up to 1.4% and shifts atoms by up to 0.14 Å."]}, "run_times": {"this_property": ["r²SCAN single point, 43 runs (spin-polarised): from 19 s (12 atoms, 576 k-points) to 5.0 min (24 atoms, 288 k-points) on 16 vCPUs, summing to 1.9 h.", "r²SCAN single point, 42 runs (48 atoms, 144 k-points, spin-polarised): 5.2 to 7.6 min each on 32 vCPUs (AMD EPYC), summing to 4.4 h.", "phonopy, phonon spectrum and thermal properties from given force constants (6 atoms): 2 s on 4 vCPUs (Intel Xeon).", "phonopy, phonon density of states from given force constants (6 atoms): 2 s on 4 vCPUs (Intel Xeon).", "phonopy, phonon dispersion from given force constants (6 atoms): 2 s on 4 vCPUs (Intel Xeon).", "Together these used 172 vCPU-hours."]}}